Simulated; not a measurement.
{"formula": "PuCl4F", "space_group": "I4/m", "property": "relaxed structure and formation energy", "method": {"name": "r²SCAN+rVV10", "program": "dft", "known_error": "On compounds of Pa to Cm in our tests, with or without rVV10, it missed over 50 measured formation enthalpies by 0.07 to 0.08 eV per atom and 147 volumes by 2.2% on average."}, "notes": ["A learned potential took the relaxation's first steps, and DFT finished it. No distortion of lower symmetry was looked for, except any that an order of spins or orbitals brings, so the crystal may be unstable against one.", "The values with spin–orbit coupling rest on a further run, with no atom moved and the spins started along c. All the others leave it out. With Pa to Cm we haven't tested the coupling's effect on the formation energy against measurement, and it can differ much between functionals and between programs.", "The hull is built from a list of measured and predicted phases of these elements, in the same method. Most of those were relaxed by a learned potential and then loosely by DFT, which in a few left the potential's cell as it was.", "In our tests the cohesive energies of Th to Cm missed by up to 1 eV per atom.", "The density takes Pu's mass number as 244.", "The formation energy is relative to distorted δ-Pu (not its usual form, antiferromagnetic in r²SCAN+rVV10, unlike the real metal), Cl₂ molecules and F₂ molecules.", "Our list of phases has no other structure of this formula, so none was compared.", "A partly filled 5f shell has several states in r²SCAN, and a calculation can end in one that is up to 0.1 eV per atom above the lowest, with another gap and another ranking of the magnetic orders.", "The moments on plutonium are the spins alone, without the orbital moment, which opposes the spin and is usually as large or larger. The real moments on plutonium, and their order, may be quite different, or they may vanish.", "Plutonium has no stable isotope, so this crystal is radioactive.", "Its gap is called direct or indirect in the zone of the magnetic cell, which is twice as large as the crystal's primitive cell and folds its bands. r²SCAN puts the filled 5f levels of plutonium too high and the empty ones too low, so the real gap may be much wider than r²SCAN's, as it was by 1.5 to 2 eV in our tests of three dioxides.", "r²SCAN+rVV10 can choose the wrong magnetic order, or give one to a crystal that really has none."], "structure": {"cell": {"a": 8.502, "c": 4.433}, "sites": [["Pu", "2a", 0, 0, 0], ["Cl", "8h", 0.0779, 0.2788, 0], ["F", "2b", 0, 0, 0.5]], "relaxed_in": "r²SCAN+rVV10", "before_relaxation": {"source": "a calculated one from the Alexandria database", "space_group": "I4/m", "cell": {"a": 9.456, "c": 4.473}, "sites": [["Pu", "2a", 0, 0, 0], ["Cl", "8h", 0.0604, 0.2543, 0], ["F", "2b", 0, 0, 0.5]]}}, "values": {"formation_energy_eV_per_atom": -2.072, "energy_above_hull_meV_per_atom": 121, "cohesive_energy_eV_per_atom": 3.71, "band_gap_eV": 1.11, "gap_is_direct": true, "least_direct_gap_eV": 1.11, "density_g_per_cm3": 4.2, "volume_Å3_per_atom": 26.7, "magnetic_order": "antiferromagnetic", "kind_of_order_is_decided_in_this_method": true, "net_moment_μB_per_formula_unit": 0.0, "formation_energy_with_spin_orbit_eV_per_atom": -2.12, "band_gap_with_spin_orbit_eV": 1.12, "dimensions_of_bonding": 1, "is_polar": false, "nearest_neighbours_Å": {"Pu–F": 2.22, "Pu–Cl": 2.46}, "neighbours": {"Pu": "2 F at 2.22 Å (180° apart) and 4 Cl at 2.46 Å [PuF₂Cl₄ octahedron]", "Cl": "1 Pu at 2.46 Å", "F": "2 Pu at 2.22 Å (180° apart)"}, "lowest_mixture_of_other_formulas": [{"formula": "PuCl4", "space_group": "C2/c", "share_of_atoms": 0.625, "formation_energy_eV_per_atom": -2.151, "structure_is_by_analogy": true}, {"formula": "PuF4", "space_group": "C2/c", "share_of_atoms": 0.208, "formation_energy_eV_per_atom": -3.907, "structure_is_from": "the Materials Project"}, {"formula": "Cl2", "space_group": "Cmce", "share_of_atoms": 0.167, "formation_energy_eV_per_atom": -0.207, "structure_is_from": "the Materials Project"}], "energy_above_that_mixture_meV_per_atom": 121}, "notes_on_the_results": {"notes": ["Through its 4 Cl and 2 F, Pu shares corners with 2 Pu (Pu–F–Pu 180°).", "The strongest bonds, judged by their lengths, form chains, and the shortest contact between those is Cl–Cl at 3.59 Å."]}, "run_times": {"relaxation_and_ground_state": ["The learned potential PET-OMat, first guess at the structure, which DFT may not use (6 atoms): 8 s on 4 vCPUs (Intel Xeon).", "r²SCAN+rVV10 single point, 8 runs (spin-polarised): from 31 s (6 atoms, 81 k-points, light settings) to 1.9 min (6 atoms, 45 k-points) on 4 vCPUs (Intel Xeon), summing to 7.7 min.", "r²SCAN+rVV10 single point, 4 runs (12 atoms, spin-polarised, light settings): from 26 s (80 k-points) to 1.8 min (96 k-points) on 16 vCPUs, summing to 3.5 min.", "r²SCAN+rVV10 relaxation (6 atoms, 45 k-points, spin-polarised, 11 steps): 5.4 min on 4 vCPUs (Intel Xeon).", "r²SCAN+rVV10 relaxation, 4 runs (spin-polarised): from 46 s (6 atoms, 320 k-points, 2 steps) to 2.4 min (12 atoms, 180 k-points, 3 steps) on 16 vCPUs, summing to 6.2 min.", "r²SCAN+rVV10 single point with band energies, 3 runs (12 atoms, spin-polarised): from 34 s (18 k-points, bands at 13 k-points) to 94 s (180 k-points, bands at 155 k-points) on 16 vCPUs (AMD EPYC), summing to 3.4 min.", "r²SCAN+rVV10+SOC single point with band energies (12 atoms, 18 k-points, bands at 13 k-points): 2.6 min on 16 vCPUs (Intel Xeon).", "Together these used 5.1 vCPU-hours."]}}